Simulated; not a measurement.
{"formula": "KGdW2O8", "space_group": "C2/c", "property": "magnetic ground state among collinear orders", "method": {"name": "r²SCAN", "program": "dft", "known_error": "On compounds whose moments are Gd's in our tests, it told rightly whether a magnet has a net moment or is an antiferromagnet in 74 of 88, and gave a net moment to 14 of the 68 antiferromagnets. Its competing phases and elements may have used any of our builds. Put on one zero, their energies agreed within 0.13 meV per atom in nine of ten, but about one magnetic run in fifty ended in another state."}, "notes": ["The moments are spins alone, and a site's is that within a sphere whose radius is about 0.4 of its atom's shortest bond.", "The values with spin–orbit coupling rest on a further run, with no atom moved and the spins started along c. All the others leave it out.", "A real form can lie above another if it is made at high pressure or temperature. DFT can also misrank two forms, as r²SCAN puts rutile above anatase, and hcp Co above bcc.", "This is the lowest state found from ten collinear starts.", "In a wide-gap oxide of Ti, V, Nb, Ta, Mo or W, the gap in r²SCAN is typically 0 to 15% below the measured edge of absorption, by our tests."], "caution": "Some of these results are doubtful; see the notes after them.", "values": {"magnetic_order": "ferromagnetic", "kind_of_order_is_decided_in_this_method": false, "net_moment_μB_per_formula_unit": 7.0, "magnetisation_T": 0.51, "site_moments_μB": {"Gd": 6.88}, "with_spin_orbit": {"sizes_of_spin_moments_μB": {"Gd": 6.85}, "net_spin_moment_μB_per_formula_unit": 6.97}, "without_it_on_the_same_k_points": {"sizes_of_spin_moments_μB": {"Gd": 6.88}, "net_spin_moment_μB_per_formula_unit": 7.0}}, "structure": {"cell": {"a": 8.372, "b": 10.141, "c": 7.587, "beta": 90.9}, "sites": [["K", "4e", 0, 0.1828, 0.25], ["Gd", "4e", 0, 0.7528, 0.25], ["W", "8f", 0.1929, 0.5004, 0.4828], ["O", "8f", -0.0043, 0.3801, 0.0195], ["O", "8f", 0.1764, 0.1238, 0.9266], ["O", "8f", 0.1728, 0.1299, 0.5662], ["O", "8f", 0.1825, 0.4351, 0.7522]], "relaxed_in": "r²SCAN", "starting_structure": "a calculated one from the Materials Project"}, "ground_state": {"method": "r²SCAN", "program": "dft", "energy_above_hull_meV_per_atom": 6}, "notes_on_the_results": {"notes": ["The lowest orders that were compared lie within 1 meV per magnetic atom of each other, so in this method the crystal would order only below about 10 K, if at all, unless other pairs of spins couple more strongly.", "The crystal lies 6 meV per atom above another structure of this formula, one built by analogy with a form of KSmW₂O₈, in space group C2/m.", "The magnetic order is undecided, since the lowest states are too close to rank with confidence. One of them has opposed spins and no net moment, and the values are for another."]}}